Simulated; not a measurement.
{"formula": "Ag2InGaS4", "space_group": "I-4", "property": "point defect", "of": {"defect": "Ga on In's site"}, "method": {"name": "HSE06 supercell at one k-point, with the atoms held where r²SCAN left them after a search in PBEsol, and corrected for its size", "program": "VASP 6.6.1, with our DFT code for the band gap and the permittivities, and pydefect 0.10.1 for the correction", "known_error": "This sort of defect wasn't checked systematically, but donors' levels deeper than 0.1 eV were 0.3 eV from measured ones on average, and anion vacancies' 0.5 eV."}, "notes": ["Charges from +2 to −2 were calculated, in a supercell of 48 atoms whose images lie 10.7 Å apart. There, at one mean-value k-point, away from Γ, VASP relaxed 16 defect structures with PBEsol, and then, with r²SCAN, the best at each charge that the defect held. A relaxation stops, often at its first step in the second functional, once it is predicted to gain under 4 meV more in the first or 8 meV in the second, and that gain is counted. One that runs out of steps may have up to 50 meV left. The size correction (after Kumagai and Oba) uses a static permittivity of 9.3 to 9.5 by axis.", "VASP then ran HSE06 on one of the defect's structures and on the perfect cell, with the atoms held. Those are the states that were stable in r²SCAN or might become so, and the hybrid hasn't tested any other charge. The valence-band top is the perfect cell's highest level, moved by r²SCAN's step from its k-point to the true top, and the gap of 1.8 eV is HSE06's by our DFT code.", "An electron that might trap itself beside it wasn't sought. Only the nearest neighbours are listed, so longer bonds may be left out.", "The remaining notes are on the crystal's structure and ground state.", "r²SCAN puts Cu's and Ag's filled d levels too high, so such a compound's gap is typically 0.6 to 1.1 eV too narrow, and can close."], "values": {"host_band_gap_eV": 1.83, "stable_charges": [0], "transition_levels": []}, "structure": {"cell": {"a": 5.823, "c": 10.873}, "sites": [["Ag", "2a", 0, 0, 0], ["Ag", "2c", 0, 0.5, 0.25], ["In", "2b", 0, 0, 0.5], ["Ga", "2d", 0, 0.5, 0.75], ["S", "8g", 0.2244, 0.2653, 0.6316]], "relaxed_in": "r²SCAN", "starting_structure": "a calculated one from the Materials Project"}, "ground_state": {"method": "r²SCAN", "program": "our DFT code", "energy_above_hull_meV_per_atom": 0, "magnetic_order": "none"}, "notes_on_the_results": {"notes": ["The defect is neutral at every Fermi level, with no level found in the gap. No positive state was found to be stable in the gap. No negative state was found to be stable in the gap.", "Counting from the valence-band top, the study from r²SCAN's energies, in the same gap, has no level in the gap.", "At a charge of 0, it has 4 S at 2.30 Å, where In had 4 S at 2.48 Å."]}, "run_times": {"this_property": ["Our DFT code, r²SCAN single point (8 atoms, 4×4×4 k-mesh): 6 s on 4 vCPUs (AMD EPYC).", "Our DFT code, HSE06 single point (8 atoms, 75 k-points): 30 s on 16 vCPUs (AMD EPYC).", "Our DFT code, r²SCAN single point with band energies (8 atoms, 5×5×5 k-mesh, bands at 4 k-points): 7 s on 4 vCPUs (AMD EPYC).", "Our DFT code, r²SCAN DFPT Γ-point phonons, permittivity and Born charges with their ground state (8 atoms, 128 k-points, 9×9×9 k-mesh for the density and further k-points of its own for the field's response): 80 s on 16 vCPUs (AMD EPYC).", "pydefect, finite-size charge corrections, 13 runs: 2 to 3 s each on 4 vCPUs (AMD EPYC), summing to 34 s.", "Its runs, timed or not, include those on the perfect crystal, and the semilocal search for the defect's structures."]}}